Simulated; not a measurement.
{"formula": "K3TlIn2Br6", "space_group": "C2/m", "property": "relaxed structure and formation energy", "method": {"name": "r²SCAN+rVV10", "program": "our DFT code"}, "notes": ["A learned potential took the relaxation's first steps, and DFT finished it. No distortion of lower symmetry was looked for, except any that an order of spins or orbitals brings, so the crystal may be unstable against one.", "The values with spin–orbit coupling rest on a further run, with no atom moved. All the others leave it out. In our tests on six compounds, our DFT code and VASP differed by 0.01 eV per atom on average in the coupling's effect on the formation energy.", "The hull is built from a list of measured and predicted phases of these elements, in the same method. Most of those were relaxed by a learned potential and then loosely by DFT, which in a few left the potential's cell as it was.", "Without spin–orbit coupling, which lowers free atoms of Tl, Pb, Bi and Po, the cohesive energy is too high.", "A label such as K1 counts that element's sites, in the structure's order.", "The formation energy is relative to bcc K, hcp Tl, fcc In and solid Br₂.", "Our list of phases has no other structure of this formula, so none was compared.", "Without spin–orbit coupling, the gap in r²SCAN+rVV10 of a halide of Tl or Pb is typically about 10% too narrow.", "With spin–orbit coupling a gap in r²SCAN+rVV10 is usually too narrow, so it needn't be nearer the real one than the gap without."], "structure": {"cell": {"a": 20.326, "b": 4.619, "c": 9.343, "beta": 104.22}, "sites": [["K", "2a", 0, 0, 0], ["K", "4i", 0.3334, 0, 0.6668], ["Tl", "2c", 0, 0, 0.5], ["In", "4i", 0.3332, 0, 0.1666], ["Br", "4i", 0.1655, 0, 0.0866], ["Br", "4i", 0.1684, 0, 0.5804], ["Br", "4i", 0.4987, 0, 0.7543]], "relaxed_in": "r²SCAN+rVV10", "before_relaxation": {"source": "a calculated one from the Alexandria database", "space_group": "C2/m", "cell": {"a": 20.683, "b": 4.743, "c": 9.487, "beta": 103.27}, "sites": [["K", "2a", 0, 0, 0], ["K", "4i", 0.3332, 0, 0.6671], ["Tl", "2c", 0, 0, 0.5], ["In", "4i", 0.3332, 0, 0.167], ["Br", "4i", 0.1665, 0, 0.0844], ["Br", "4i", 0.168, 0, 0.5816], ["Br", "4i", 0.4991, 0, 0.7535]]}}, "values": {"formation_energy_eV_per_atom": -1.359, "energy_above_hull_meV_per_atom": 37, "cohesive_energy_eV_per_atom": 2.97, "band_gap_eV": 3.01, "gap_is_direct": true, "least_direct_gap_eV": 3.01, "density_g_per_cm3": 4.03, "volume_Å3_per_atom": 35.43, "magnetic_order": "none", "formation_energy_with_spin_orbit_eV_per_atom": -1.34, "band_gap_with_spin_orbit_eV": 2.91, "least_direct_gap_with_spin_orbit_eV": 2.91, "dimensions_of_bonding": 3, "is_polar": false, "nearest_neighbours_Å": {"K–Br": 3.25, "In–Br": 3.31, "Tl–Br": 3.32}, "neighbours": {"K1 and K2": "6 Br at 3.25 to 3.26 Å [KBr₆ octahedron]", "Tl": "6 Br at 3.32 Å [TlBr₆ octahedron]", "In": "6 Br at 3.31 Å [InBr₆ octahedron]", "Br1": "3 K at 3.26 Å and 3 In at 3.31 Å", "Br2": "3 K (1 at 3.25 and 2 at 3.26 Å), 2 In at 3.31 Å and 1 Tl at 3.32 Å", "Br3": "3 K (2 at 3.25 and 1 at 3.26 Å), 1 In at 3.31 Å and 2 Tl at 3.32 Å"}, "lowest_mixture_of_other_formulas": [{"formula": "KBr", "space_group": "Fm-3m", "share_of_atoms": 0.5, "formation_energy_eV_per_atom": -1.979, "structure_is_from": "the Materials Project"}, {"formula": "InBr", "space_group": "Cmcm", "share_of_atoms": 0.333, "formation_energy_eV_per_atom": -0.741, "structure_is_from": "the Materials Project"}, {"formula": "TlBr", "space_group": "Pm-3m", "share_of_atoms": 0.167, "formation_energy_eV_per_atom": -0.954, "structure_is_from": "the Materials Project"}], "energy_above_that_mixture_meV_per_atom": 37}, "notes_on_the_results": {"notes": ["Through its 6 Br, Tl shares edges with 2 Tl and 4 In. Through its 6 Br, In shares edges with 2 Tl and 4 In. That count leaves out K.", "No moments survive from a start with parallel spins.", "The band gap is direct, at the zone-boundary point k = (1, 0, −0.5). Here k is in the reciprocal axes of the conventional cell."], "on_the_method": {"known_error": "On compounds with a large volume per atom in our tests, it missed measured formation enthalpies by 0.06 eV per atom and volumes by 1.7% on average. Its competing phases and elements may have used any of our builds. Put on one zero, their energies agreed within 0.13 meV per atom in nine of ten, but about one magnetic run in fifty ended in another state."}}, "run_times": {"relaxation_and_ground_state": ["The learned potential PET-MAD, first guess at the structure, which DFT may not use (12 atoms): 13 s on 4 vCPUs (AMD EPYC).", "Our DFT code, r²SCAN+rVV10 single point, 2 runs (12 atoms): 7 s (15 k-points) and 14 s (24 k-points, spin-polarised) on 4 vCPUs (Intel Xeon).", "Our DFT code, r²SCAN+rVV10 relaxation, 2 runs (12 atoms): 7 s (96 k-points, 2 steps) and 10 s (24 k-points, 7 steps) on 16 vCPUs (Intel Xeon).", "Our DFT code, r²SCAN+rVV10 single point with band energies, 3 runs (12 atoms, 24 k-points): from 5 s (bands at 32 k-points) to 7 s (bands at 75 k-points) on 16 vCPUs, summing to 18 s.", "Our DFT code, r²SCAN+rVV10+SOC single point with band energies, 2 runs (12 atoms, 15 k-points): 11 s (bands at 11 k-points) and 20 s (with a search for the band edges over many further k-points) on 16 vCPUs (Intel Xeon).", "Together these used 20 vCPU-minutes."]}}